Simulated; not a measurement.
{"formula": "Sc4MgGa5", "space_group": "P4/mmm", "property": "orbital make-up of the electronic states", "method": {"name": "r²SCAN, with Löwdin's projections of the states", "program": "our DFT code", "known_error": "In our tests on 61 crystals, our DFT code and VASP agreed within 0.05 eV on a centre and 1 point on a share nine times in ten, but another choice of orbitals often changes a share by 10 to 60% of itself, and typically moves a centre by 0.1 eV, or by 0.3 for an early metal's d and 0.7 for a metal's p."}, "notes": ["Our DFT code projects the states on free atoms' orbitals, made orthogonal by Löwdin's method, and our own script averages over energy, so counts and shares are approximate.", "A shell's centre is the mean energy of the middle 80% of its filled states, over all its element's atoms, and its marks are the means around their 10% and 90% points. Its count includes its share of the bonds, so a formally empty shell has one too.", "Energies are from the Fermi level, and states are counted down to −17 eV. A shell may have gaps between its marks, so its centre is a mean and needn't be a level. Weight in a distant band can pull a mark far out, and the centre too.", "Densities of states are of both spins, and are converged to about 5%, except beside narrow peaks and in dips. Those at the Fermi level are averaged over about 0.1 eV, so beside a steep edge they take in its tail.", "The rest of the states lies in shells that aren't named, such as most elements' outer s, or in no orbital, as between the atoms. Most metals' empty p shells aren't projected on, so their neighbours' counts and shares take in part of that weight.", "The d shell of Sc is wide enough to take in part of the neighbours' states, so its weight in the filled states and at the Fermi level can be too high."], "structure": {"cell": {"a": 3.339, "c": 16.697}, "sites": [["Sc", "2g", 0, 0, 0.1961], ["Sc", "2g", 0, 0, 0.3996], ["Mg", "1a", 0, 0, 0], ["Ga", "1d", 0.5, 0.5, 0.5], ["Ga", "2h", 0.5, 0.5, 0.0955], ["Ga", "2h", 0.5, 0.5, 0.2998]], "relaxed_in": "r²SCAN", "starting_structure": "a calculated one from the Alexandria database"}, "values": {"filled_shells": {"Sc 3d": {"electrons_per_atom": 1.9, "centre_eV": -2.05, "lower_mark_eV": -6.0, "upper_mark_eV": -0.3}, "Ga 4s": {"electrons_per_atom": 1.3, "centre_eV": -6.69, "lower_mark_eV": -8.7, "upper_mark_eV": -3.0}, "Ga 4p": {"electrons_per_atom": 2.5, "centre_eV": -2.86, "lower_mark_eV": -6.7, "upper_mark_eV": -0.9}}, "states_at_the_fermi_level_per_eV_per_atom": 0.51, "mean_states_per_eV_per_atom_in_ranges_from_the_fermi_level": {"−1.5 to 0 eV": 0.42, "−0.3 to 0 eV": 0.45, "0 to 0.3 eV": 0.7, "0 to 1.5 eV": 0.93}, "shares_at_the_fermi_level_percent": {"Sc 3d": 61, "Ga 4p": 25, "Ga 4s": 7, "the rest": 8}, "states_at_the_fermi_level_per_eV_per_atom_of_its_element": {"Sc 3d": 0.77, "Ga 4s": 0.066, "Ga 4p": 0.25}}, "ground_state": {"method": "r²SCAN", "program": "our DFT code", "energy_above_hull_meV_per_atom": 96, "magnetic_order": "none"}, "notes_on_the_results": {"notes": ["Within 1.5 eV of the Fermi level the density of states, per eV and atom and averaged over about 0.1 eV, is highest (1.18) at +0.75 eV. Within 1.5 eV of the Fermi level it is lowest (0.37) at −0.45 eV."]}, "run_times": {"this_property": ["Our DFT code, r²SCAN single point with density of states (10 atoms, 363 k-points, 1,600-point k-mesh for the density of states): 19 s on 16 vCPUs (AMD EPYC)."]}}